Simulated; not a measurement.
{"formula": "Sn2(PO4)Cl", "space_group": "Ama2", "property": "orbital make-up of the electronic states", "method": {"name": "r²SCAN, with Löwdin's projections of the states", "program": "our DFT code", "known_error": "In our tests on 61 crystals, our DFT code and VASP agreed within 0.05 eV on a centre and 1 point on a share nine times in ten, but another choice of orbitals often changes a share by 10 to 60% of itself, and typically moves a centre by 0.1 eV, or by 0.3 for an early metal's d and 0.7 for a metal's p."}, "notes": ["Our DFT code projects the states on free atoms' orbitals, made orthogonal by Löwdin's method, and our own script averages over energy, so counts and shares are approximate.", "A shell's centre is the mean energy of the middle 80% of its filled states, over all its element's atoms, and its marks are the means around their 10% and 90% points. Its count includes its share of the bonds, so a formally empty shell has one too.", "What a shell has below the lowest energy that is counted, as in the 2s bands of N, O and F, is left out, so its count can be short.", "Energies are from the valence-band top, and states are counted down to −12 eV, or −17 for Sn 5s. A shell may have gaps between its marks, so its centre is a mean and needn't be a level. Weight in a distant band can pull a mark far out, and the centre too.", "The shares of the highest filled and the lowest empty state are means over any states that are degenerate with them. Those within 0.3 eV can differ, since a flatter band nearby can outweigh that state.", "The rest of the states lies in shells that aren't named, such as most elements' outer s, or in no orbital, as between the atoms.", "These states are calculated without spin–orbit coupling, which would split Sn 5p.", "The remaining notes are on the crystal's structure and ground state.", "The gap in r²SCAN is typically 20 to 30% too narrow, by our tests."], "values": {"filled_shells": {"Sn 5s": {"electrons_per_atom": 1.8, "centre_eV": -4.15, "lower_mark_eV": -8.8, "upper_mark_eV": -0.6}, "Sn 5p": {"electrons_per_atom": 1.0, "centre_eV": -3.99, "lower_mark_eV": -7.8, "upper_mark_eV": -1.0}, "P 3p": {"electrons_per_atom": 1.1, "centre_eV": -6.74, "lower_mark_eV": -8.4, "upper_mark_eV": -4.5}, "O 2p": {"electrons_per_atom": 5.0, "centre_eV": -4.61, "lower_mark_eV": -8.4, "upper_mark_eV": -2.3}, "Cl 3p": {"electrons_per_atom": 5.5, "centre_eV": -2.52, "lower_mark_eV": -4.0, "upper_mark_eV": -0.8}}, "shares_within_0.3_eV_of_the_valence_band_top_percent": {"Cl 3p": 40, "Sn 5s": 34, "O 2p": 15, "Sn 5p": 8, "P 3p": 1, "the rest": 1}, "shares_within_0.3_eV_of_the_conduction_band_bottom_percent": {"Sn 5p": 75, "O 2p": 4, "Cl 3p": 2, "Sn 5s": 2, "P 3p": 1, "the rest": 16}, "shares_of_the_highest_filled_state_percent": {"Cl 3p": 43, "Sn 5s": 32, "O 2p": 15, "Sn 5p": 8, "the rest": 1}, "shares_of_the_lowest_empty_state_percent": {"Sn 5p": 74, "O 2p": 3, "Sn 5s": 2, "Cl 3p": 1, "P 3p": 1, "the rest": 19}}, "structure": {"cell": {"a": 13.34, "b": 8.904, "c": 4.81}, "sites": [["Sn", "8c", 0.111, 0.1964, 0], ["P", "4b", 0.25, 0.3658, 0.4838], ["O", "4b", 0.25, 0.0404, 0.977], ["O", "4b", 0.25, 0.3133, 0.1748], ["O", "8c", 0.1546, 0.3076, 0.6228], ["Cl", "4a", 0, 0, 0.5882]], "relaxed_in": "r²SCAN", "starting_structure": "a calculated one from the Materials Project"}, "ground_state": {"method": "r²SCAN", "program": "our DFT code", "energy_above_hull_meV_per_atom": 0, "magnetic_order": "none"}, "run_times": {"this_property": ["Our DFT code, r²SCAN single point with density of states (16 atoms, 108 k-points, 845-point k-mesh for the density of states): 45 s on 16 vCPUs (AMD EPYC)."]}}